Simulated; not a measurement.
{"formula": "Na3NpSn2Se6", "space_group": "C2/m", "property": "relaxed structure and formation energy", "method": {"name": "r²SCAN+rVV10", "program": "dft", "known_error": "On compounds of Pa to Cm in our tests, with or without rVV10, it missed over 50 measured formation enthalpies by 0.07 to 0.08 eV per atom and 147 volumes by 2.2% on average. Its competing phases and elements may have used any of our builds."}, "notes": ["A learned potential took the relaxation's first steps, and DFT finished it. No distortion of lower symmetry was looked for, except any that an order of spins or orbitals brings, so the crystal may be unstable against one.", "In our tests the cohesive energies of Th to Cm missed by up to 1 eV per atom.", "The states at the Fermi level are averaged over about 0.1 eV.", "A label such as Na1 counts that element's sites, in the structure's order.", "The formation energy is relative to bcc Na, α-Np, grey Sn and trigonal Se.", "Our list of phases has no other structure of this formula, so none was compared.", "A partly filled 5f shell has several states in r²SCAN, and a calculation can end in one that is up to 0.1 eV per atom above the lowest, with another gap and another ranking of the magnetic orders.", "The moments on neptunium are the spins alone, without the orbital moment, which opposes the spin and is usually as large or larger. The real moments on neptunium, and their order, may be quite different, or they may vanish.", "Neptunium has no stable isotope, so this crystal is radioactive.", "r²SCAN+rVV10 can give a metal moments that are too large, or that the real one lacks, and can choose the wrong order."], "values": {"formation_energy_eV_per_atom": -1.116, "energy_above_hull_meV_per_atom": 22, "cohesive_energy_eV_per_atom": 3.74, "band_gap_eV": 0.0, "states_at_fermi_level_per_eV_per_atom": 0.32, "unenhanced_sommerfeld_coefficient_mJ_per_K2_per_mol_of_atoms": 0.75, "density_g_per_cm3": 5.48, "volume_Å3_per_atom": 25.68, "magnetic_order": "antiferromagnetic", "kind_of_order_is_decided_in_this_method": true, "net_moment_μB_per_formula_unit": 0.0, "formation_energy_with_spin_orbit_eV_per_atom": -1.109, "band_gap_with_spin_orbit_eV": 0.0, "states_at_fermi_level_with_spin_orbit_per_eV_per_atom": 0.32, "dimensions_of_bonding": 3, "is_polar": false, "nearest_neighbours_Å": {"Np–Se": 2.82, "Sn–Se": 2.91, "Na–Se": 2.99}, "neighbours": {"Na1": "6 Se (4 at 2.99 and 2 at 3.08 Å) [NaSe₆ octahedron, angles 85 to 95°]", "Na2": "6 Se (2 at 2.99, 2 at 3.03 and 2 at 3.04 Å) [NaSe₆ octahedron, angles 85 to 94°]", "Np": "6 Se (2 at 2.82 and 4 at 2.83 Å) [NpSe₆ octahedron]", "Sn": "6 Se (2 at 2.91, 2 at 2.92 and 2 at 2.93 Å) [SnSe₆ octahedron, angles 84 to 94°]", "Se1": "1 Np at 2.82 Å, 2 Sn at 2.91 Å and 3 Na (2 at 3.04 and 1 at 3.08 Å)", "Se2": "1 Np at 2.83 Å, 2 Sn at 2.92 and 2.93 Å and 3 Na (2 at 2.99 and 1 at 3.03 Å)"}, "lowest_mixture_of_other_formulas": [{"formula": "Na2NpSe3", "space_group": "C2/m", "share_of_atoms": 0.5, "formation_energy_eV_per_atom": -1.562, "structure_is_from": "Alexandria"}, {"formula": "SnSe", "space_group": "Pnma", "share_of_atoms": 0.25, "formation_energy_eV_per_atom": -0.478, "structure_is_from": "the Materials Project"}, {"formula": "Na2SnSe3", "space_group": "C2/c", "share_of_atoms": 0.25, "formation_energy_eV_per_atom": -0.949, "structure_is_by_analogy": true}], "energy_above_that_mixture_meV_per_atom": 22}, "structure": {"cell": {"a": 7.248, "b": 12.543, "c": 7.198, "beta": 109.61}, "sites": [["Na", "2a", 0, 0, 0], ["Na", "4g", 0, 0.3278, 0], ["Np", "2d", 0, 0.5, 0.5], ["Sn", "4h", 0, 0.1654, 0.5], ["Se", "4i", 0.2548, 0, 0.733], ["Se", "8j", 0.2392, 0.3382, 0.733]], "relaxed_in": "r²SCAN+rVV10", "before_relaxation": {"source": "a calculated one from the Alexandria database", "space_group": "C2/m", "cell": {"a": 7.387, "b": 12.802, "c": 7.275, "beta": 109.92}, "sites": [["Na", "2a", 0, 0, 0], ["Na", "4g", 0, 0.3267, 0], ["Np", "2d", 0, 0.5, 0.5], ["Sn", "4h", 0, 0.1656, 0.5], ["Se", "4i", 0.2641, 0, 0.7276], ["Se", "8j", 0.2333, 0.3433, 0.7299]]}}, "notes_on_the_results": {"notes": ["The values with spin–orbit coupling rest on a further run, with no atom moved and the spins started along c. All the others leave it out. With Pa to Cm we haven't tested the coupling's effect on the formation energy against measurement, and it can differ much between functionals and between programs. The coupling's change in the states at the Fermi level is only rough, above all near a band's edge, since its tetrahedra aren't corrected for the bands' curvature.", "The hull is built from a list of measured and predicted phases of these elements, in the same method. Most of those were relaxed by a learned potential and then loosely by DFT, which in a few left the potential's cell as it was. Where a further search of such a phase's structure and magnetic order ended lower and lowers the hull, that result counts.", "Through its 6 Se, each Na shares edges with 6 Na, 2 Np and 4 Sn, and corners with 2 Np and 4 Sn. Through its 6 Se, Np shares edges with 6 Na and 6 Sn, and corners with 6 Na. Through its 6 Se, Sn shares edges with 6 Na, 3 Np and 3 Sn, and corners with 6 Na.", "Its Fermi level lies about 0.4 eV below a gap of about 0.3 eV, with 2 holes between them for every 24 atoms. r²SCAN puts the filled 5f levels of neptunium too high and the empty ones too low, which can close a gap."]}, "run_times": {"relaxation_and_ground_state": ["The learned potential PET-OMat, first guess at the structure, which DFT may not use (12 atoms): 8 s on 4 vCPUs (Intel Xeon).", "r²SCAN+rVV10 single point (12 atoms, 36 k-points, spin-polarised): 95 s on 4 vCPUs (AMD EPYC).", "r²SCAN+rVV10 single point, 10 runs (spin-polarised): from 39 s (12 atoms, 180 k-points, light settings) to 10 min (24 atoms, 90 k-points, light settings) on 16 vCPUs, summing to 31 min.", "r²SCAN+rVV10 relaxation (12 atoms, 5×5×5 k-mesh, spin-polarised, 6 steps): 5.3 min on 16 vCPUs (Intel Xeon).", "r²SCAN+rVV10 single point with band energies (24 atoms, 144 k-points, bands at 229 k-points, spin-polarised): 4.2 min on 16 vCPUs (AMD EPYC).", "r²SCAN+rVV10 single point with density of states (24 atoms, 32 k-points, 256-point k-mesh for the density of states, spin-polarised): 83 s on 16 vCPUs (AMD EPYC).", "r²SCAN+rVV10+SOC single point with density of states (24 atoms, 32 k-points, 256-point k-mesh for the density of states): 23 min on 16 vCPUs (AMD EPYC).", "Together these used 18 vCPU-hours."]}}